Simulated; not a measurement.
{"formula": "Mn2ZrTe4", "space_group": "C2/m", "property": "altermagnetism and spin splitting", "method": {"name": "r²SCAN+rVV10", "program": "dft", "known_error": "Its classing of a given order agreed with a second analysis for all 137 antiferromagnets in our tests, so it is as sure as the calculated order and structure."}, "notes": ["These values belong to the calculated collinear order, which may well not be the real one, and another order would have others.", "In the calculated order, spins are opposed in all of the Mn–Mn pairs at 3.60 Å and in none at 4.04 Å. The real crystal's pattern can be another.", "The values leave out spin–orbit coupling.", "The remaining notes are on the crystal's structure and ground state.", "r²SCAN+rVV10 can give a metal moments that are too large, or that the real one lacks, and can choose the wrong order."], "caution": "The crystal's structure or ground state is in some doubt; see the notes after the results.", "structure": {"cell": {"a": 14.676, "b": 4.04, "c": 7.184, "beta": 117.53}, "sites": [["Mn", "4i", 0.2588, 0, 0.3019], ["Zr", "2a", 0, 0, 0], ["Te", "4i", 0.1142, 0, 0.4503], ["Te", "4i", 0.3641, 0, 0.0306]], "relaxed_in": "r²SCAN+rVV10", "starting_structure": "a calculated one from the Alexandria database"}, "values": {"is_altermagnet": false, "largest_spin_moment_within_a_sphere_μB": 4.27}, "ground_state": {"method": "r²SCAN+rVV10", "program": "dft", "energy_above_hull_meV_per_atom": 48, "magnetic_order": "antiferromagnetic"}, "notes_on_the_results": {"notes": ["It isn't an altermagnet, since an inversion takes one spin's atoms to the other's, which makes the two spins' bands the same at every k-point. None of the orders that were searched is one.", "The remaining notes are on the crystal's structure and ground state.", "The ground state's bands, in r²SCAN+rVV10, touch or overlap only slightly, and that functional can close a real gap."]}}